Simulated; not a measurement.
{"formula": "EuAtCl", "space_group": "Pnma", "property": "band gap", "method": {"name": "HSE06, without phonons or spin–orbit coupling", "program": "our DFT code", "known_error": "In our tests on three rock-salt chalcogenides of divalent europium, HSE06's gap was 1 to 1.5 eV narrower than the measured one, and we have no test on its other compounds."}, "notes": ["With divalent europium this gap depends on the code: VASP's is usually about 0.3 eV narrower than our DFT code's.", "HSE06 with spin–orbit coupling isn't set up here for magnets.", "Spin–orbit coupling, which is left out, may change this gap.", "The remaining notes are on the crystal's structure and ground state.", "Nearly all the compounds of At from which the hull is built are copies of like elements' compounds, so a missing competing phase is likelier than usual.", "r²SCAN can make the volume of a compound of divalent Eu 5% too small. Spin–orbit coupling, left out unless a result names it, is strong in At. In our r²SCAN tests it raised four astatides' formation energies by 0.2 eV per At atom, lowered KAtF₄'s by as much, and narrowed the astatides' gaps by up to 0.9 eV.", "r²SCAN puts europium's filled 4f states too high, so the real gap may be much wider than r²SCAN's.", "The ground state's two gaps alone don't show whether spin–orbit coupling has inverted the bands.", "r²SCAN+rVV10 can choose the wrong magnetic order, or give one to a crystal that really has none."], "structure": {"cell": {"a": 8.271, "b": 4.696, "c": 9.632}, "sites": [["Eu", "4c", 0.2094, 0.25, 0.1171], ["At", "4c", 0.4754, 0.25, 0.8309], ["Cl", "4c", 0.3569, 0.25, 0.4376]], "relaxed_in": "r²SCAN+rVV10", "starting_structure": "a guess, made by putting other elements into another crystal's structure, with its cell estimated from like compounds, by learned potentials and a fit to DFT's volumes"}, "values": {"band_gap_eV": 3.19, "gap_type": "direct", "valence_top_at": "Γ", "conduction_bottom_at": "Γ", "least_direct_gap_eV": 3.19, "band_gap_with_spin_orbit_eV": null}, "ground_state": {"method": "r²SCAN+rVV10", "program": "our DFT code", "energy_above_hull_meV_per_atom": 0, "band_gap_eV": 1.19, "band_gap_with_spin_orbit_eV": 0.9, "magnetic_order": "ferromagnetic"}, "notes_on_the_results": {"notes": ["Both edges belong to the majority spin."]}, "run_times": {"this_property": ["Our DFT code, HSE06 single point with band energies (12 atoms, 45 k-points, bands at 8 k-points, spin-polarised): 2.0 min on 16 vCPUs (Intel Xeon)."]}}